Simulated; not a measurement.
{"formula": "Sm2SeO6", "space_group": "P2_1/c", "property": "relaxed structure and formation energy", "method": {"name": "r²SCAN", "program": "our DFT code", "known_error": "On compounds of trivalent lanthanides with 4f in the core in our tests, it missed measured volumes by 1.5% and five formation enthalpies by 0.1 eV per atom on average. Its competing phases and elements may have used any of our builds. Put on one zero, their energies agreed within 0.13 meV per atom in nine of ten, but about one magnetic run in fifty ended in another state."}, "notes": ["A learned potential took the relaxation's first steps, and DFT finished it. No distortion of lower symmetry was looked for, except any that an order of spins or orbitals brings, so the crystal may be unstable against one.", "The hull is built from a list of measured and predicted phases of these elements, in the same method. Most of those were relaxed by a learned potential and then loosely by DFT, which in a few left the potential's cell as it was.", "A label such as O1 counts that element's sites, in the structure's order.", "The formation energy is relative to rhombohedral Sm, trigonal Se and O₂ molecules.", "Our list of phases has no other structure of this formula, so none was compared.", "Sm is calculated as trivalent, with its 4f electrons held in the core, so their moment and levels are left out. Its PAW file is pslibrary's, regenerated with an added f projector that was set by agreement with VASP.", "Holding 4f in the core leaves false steps in formation energy from one lanthanide to the next. In our tests against measurement, and relative to La₂O₃, the sesquioxides in plain r²SCAN are bound too weakly by 0.4 eV for each Pr, 0.25 for Nd and 0.1 for Sm, and too strongly by up to 0.1 for Tb to Er and 0.2 for Tm. Gd's and Lu's, with 4f in the valence, are 0.15 and 0.2 too weak on that scale. The steps are smaller in alloys. The energy above the hull mostly cancels these steps. A frozen 4f shell overstates the lanthanides' contraction. In our r²SCAN tests against measured cells, insulators' volumes were typically 2% too large with Pr or Nd and 1 to 2% too small with Dy to Tm, against 0.5% too large with Y, La or Lu. Sm's empty 4f level may really lie below the conduction band, and narrow the gap.", "The gap in r²SCAN is usually too narrow, unless a real 4f level lies inside it."], "values": {"formation_energy_eV_per_atom": -2.499, "energy_above_hull_meV_per_atom": 0, "band_gap_eV": 3.58, "gap_is_direct": false, "least_direct_gap_eV": 3.77, "density_g_per_cm3": 6.86, "volume_Å3_per_atom": 12.79, "magnetic_order_without_4f_moments": "none", "dimensions_of_bonding": 3, "is_polar": false, "nearest_neighbours_Å": {"Se–O": 1.78, "Sm–O": 2.35}, "neighbours": {"Sm": "8 O at 2.35 to 2.66 Å [1 more O at 3.12 Å]", "Se": "6 O (2 at 1.78, 2 at 1.80 and 2 at 1.82 Å) [SeO₆ octahedron]", "O1": "1 Se at 1.78 Å and 2 Sm at 2.35 Å", "O2": "1 Se at 1.82 Å and 3 Sm (1 at 2.41, 1 at 2.53 and 1 at 2.66 Å)", "O3": "1 Se at 1.80 Å and 3 Sm (1 at 2.36 and 2 at 2.50 Å)"}, "shortest_distances_of_other_pairs_Å": {"Sm–Sm": 3.74}, "lowest_mixture_of_other_formulas": [{"formula": "Sm2O(SeO3)2", "space_group": "P4_2/ncm", "share_of_atoms": 0.611, "formation_energy_eV_per_atom": -2.317, "structure_is_from": "OQMD"}, {"formula": "Sm2O2(O2)", "space_group": "C2/m", "share_of_atoms": 0.333, "formation_energy_eV_per_atom": -3.156, "structure_is_by_analogy": true}, {"formula": "O2", "space_group": "C2/m", "share_of_atoms": 0.056, "formation_energy_eV_per_atom": -0.028, "structure_is_from": "the Materials Project"}], "energy_above_that_mixture_meV_per_atom": -30}, "structure": {"cell": {"a": 5.26, "b": 5.913, "c": 8.813, "beta": 122.85}, "sites": [["Sm", "4e", 0.2788, 0.0844, 0.7469], ["Se", "2a", 0, 0, 0], ["O", "4e", 0.1249, 0.0381, 0.2307], ["O", "4e", 0.2076, 0.7338, 0.057], ["O", "4e", 0.3268, 0.1542, 0.0414]], "relaxed_in": "r²SCAN", "before_relaxation": {"source": "a guess, made by putting other elements into another crystal's structure, and relaxing or resizing it with learned potentials", "space_group": "P2_1/c", "cell": {"a": 5.25, "b": 5.586, "c": 9.155, "beta": 124.78}, "sites": [["Sm", "4e", 0.2797, 0.0835, 0.7488], ["Se", "2a", 0, 0, 0], ["O", "4e", 0.1163, 0.0438, 0.2296], ["O", "4e", 0.2113, 0.733, 0.062], ["O", "4e", 0.3273, 0.1555, 0.043]]}}, "notes_on_the_results": {"notes": ["Through its 8 O, Sm shares a face with 1 Se, edges with 4 Sm and 2 Se, and corners with 6 Sm and 1 Se. Through its 6 O, Se shares faces with 2 Sm, edges with 4 Sm, and corners with 2 Sm.", "No moments survive from a start with parallel spins.", "The band gap is indirect, from a point near k = (0.28, 0.47, −0.1) to Γ. The least direct gap lies at Γ. Here k is in the reciprocal axes of the conventional cell."]}, "run_times": {"relaxation_and_ground_state": ["The learned potential PET-OMat, first guess at the structure, which DFT may not use (18 atoms): 10 s on 4 vCPUs (Intel Xeon).", "Our DFT code, r²SCAN single point (18 atoms, 40 k-points, spin-polarised): 35 s on 4 vCPUs (Intel Xeon).", "Our DFT code, r²SCAN single point (18 atoms, 168 k-points): 12 s on 16 vCPUs (Intel Xeon).", "Our DFT code, r²SCAN relaxation (18 atoms, 40 k-points, 6 steps): 20 s on 16 vCPUs (Intel Xeon).", "Our DFT code, r²SCAN single point with band energies (18 atoms, 40 k-points, bands at 99 k-points): 20 s on 16 vCPUs (Intel Xeon).", "Our DFT code, r²SCAN single point with band energies, 4 runs (18 atoms, 40 k-points): from 16 s (bands at 10 k-points) to 25 s (bands at 21 k-points) on 4 vCPUs (Intel Xeon), summing to 80 s.", "Together these used 22 vCPU-minutes."]}}